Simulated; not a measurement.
{"formula": "Fe4Ni15Ge", "space_group": "P4/mmm", "property": "orbital make-up of the electronic states", "method": {"name": "r²SCAN, with Löwdin's projections of the states", "program": "our DFT code", "known_error": "In our tests on 61 crystals, our DFT code and VASP agreed within 0.05 eV on a centre and 1 point on a share nine times in ten, but another choice of orbitals often changes a share by 10 to 60% of itself, and typically moves a centre by 0.1 eV, or by 0.3 for an early metal's d and 0.7 for a metal's p."}, "notes": ["Our DFT code projects the states on free atoms' orbitals, made orthogonal by Löwdin's method, and our own script averages over energy, so counts and shares are approximate.", "A shell's centre is the mean energy of the middle 80% of its filled states, over all its element's atoms, and its marks are the means around their 10% and 90% points. Its count includes its share of the bonds, so a formally empty shell has one too.", "Energies are from the Fermi level, and states are counted down to −12 eV, or −17 for Ge 4s and Ge 4p. A shell may have gaps between its marks, so its centre is a mean and needn't be a level. Weight in a distant band can pull a mark far out, and the centre too.", "Densities of states are of both spins, and are converged to about 5%, except beside narrow peaks and in dips. Those at the Fermi level are averaged over about 0.1 eV, so beside a steep edge they take in its tail.", "The rest of the states lies in shells that aren't named, such as most elements' outer s, or in no orbital, as between the atoms. Most metals' empty p shells aren't projected on, so their neighbours' counts and shares take in part of that weight.", "The remaining notes are on the crystal's structure and ground state.", "r²SCAN puts the magnetic metals Cr, Fe and Co too low in energy beside many of their compounds, so one that has been made can seem unstable, most of all where that element is among its competing phases.", "r²SCAN can give a metal moments that are too large, or that the real one lacks, and can choose the wrong order."], "caution": "The crystal's structure or ground state is in some doubt; see the notes after the results.", "values": {"filled_shells": {"Fe 3d": {"electrons_per_atom": 6.6, "centre_eV": -3.84, "lower_mark_eV": -5.6, "upper_mark_eV": -1.5}, "Ni 3d": {"electrons_per_atom": 8.8, "centre_eV": -2.44, "lower_mark_eV": -4.4, "upper_mark_eV": -1.0}, "Ge 4s": {"electrons_per_atom": 1.5, "centre_eV": -9.95, "lower_mark_eV": -11.9, "upper_mark_eV": -3.6}, "Ge 4p": {"electrons_per_atom": 3.2, "centre_eV": -5.03, "lower_mark_eV": -7.4, "upper_mark_eV": -1.9}}, "states_at_the_fermi_level_per_eV_per_atom": 0.6, "mean_states_per_eV_per_atom_in_ranges_from_the_fermi_level": {"−1.5 to 0 eV": 1.22, "−0.3 to 0 eV": 0.49, "0 to 0.3 eV": 0.61, "0 to 1.5 eV": 0.88}, "shares_at_the_fermi_level_percent": {"Ni 3d": 79, "Fe 3d": 8, "Ge 4p": 2, "the rest": 11}, "states_at_the_fermi_level_per_eV_per_atom_of_its_element": {"Fe 3d": 0.24, "Ni 3d": 0.63, "Ge 4s": 0.035, "Ge 4p": 0.21}}, "structure": {"cell": {"a": 3.521, "c": 17.589}, "sites": [["Fe", "2g", 0, 0, 0.2012], ["Fe", "2g", 0, 0, 0.4002], ["Ni", "1c", 0.5, 0.5, 0], ["Ni", "2e", 0, 0.5, 0.5], ["Ni", "2h", 0.5, 0.5, 0.2007], ["Ni", "2h", 0.5, 0.5, 0.4003], ["Ni", "4i", 0, 0.5, 0.1019], ["Ni", "4i", 0, 0.5, 0.3007], ["Ge", "1a", 0, 0, 0]], "relaxed_in": "r²SCAN", "starting_structure": "a calculated one from the Alexandria database"}, "ground_state": {"method": "r²SCAN", "program": "our DFT code", "energy_above_hull_meV_per_atom": 7, "magnetic_order": "ferromagnetic", "kind_of_order_is_decided_in_this_method": false}, "notes_on_the_results": {"notes": ["Within 1.5 eV of the Fermi level the density of states, per eV and atom and averaged over about 0.1 eV, is highest (3.14) at the lower end of that range. Within 1.5 eV of the Fermi level it is lowest (0.41) at the upper end of that range.", "The remaining notes are on the crystal's structure and ground state.", "The magnetic order is undecided, since the lowest states are too close to rank with confidence."]}, "run_times": {"this_property": ["Our DFT code, r²SCAN single point with density of states (20 atoms, 300 k-points, 1,444-point k-mesh for the density of states, spin-polarised): 1.8 min on 16 vCPUs (AMD EPYC)."]}}